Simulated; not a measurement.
{"formula": "W2CrIr9", "space_group": "P4/mmm", "property": "Bader charges", "method": {"name": "r²SCAN, with Bader's analysis of the density", "program": "our DFT code", "known_error": "In our tests on over 100 crystals, our DFT code's and VASP's mean charges of an element differed by 0.01 e in the median, and by about 0.3 e at most, in perchlorates, where our DFT code's match a calculation with all the electrons."}, "notes": ["A Bader charge is not an oxidation state: in a salt it's usually smaller, and in an alloy it also counts how the atoms share the space.", "Our own script averages the atoms' charges, and gives any maximum of the density on a bond between two like atoms of a non-metal or metalloid to those atoms.", "Electrons between the atoms, as in an electride, count as an atom's unless the density has a maximum there.", "The values leave out spin–orbit coupling.", "The remaining notes are on the crystal's structure and ground state.", "r²SCAN puts the magnetic metals Cr, Fe and Co too low in energy beside many of their compounds, so one that has been made can seem unstable, most of all where that element is among its competing phases.", "r²SCAN can give a metal moments that are too large, or that the real one lacks, and can choose the wrong order."], "values": {"mean_charges_e": {"W": 1.37, "Cr": 1.13, "Ir": -0.43}, "mean_basin_volumes_Å3": {"W": 11.8, "Cr": 9.2, "Ir": 15.5}}, "structure": {"cell": {"a": 3.86, "c": 11.545}, "sites": [["W", "2g", 0, 0, 0.3273], ["Cr", "1a", 0, 0, 0], ["Ir", "1c", 0.5, 0.5, 0], ["Ir", "2e", 0, 0.5, 0.5], ["Ir", "2h", 0.5, 0.5, 0.3341], ["Ir", "4i", 0, 0.5, 0.1687]], "relaxed_in": "r²SCAN", "starting_structure": "a calculated one from the Alexandria database"}, "ground_state": {"method": "r²SCAN", "program": "our DFT code", "energy_above_hull_meV_per_atom": 16, "magnetic_order": "ferromagnetic"}, "run_times": {"this_property": ["Our DFT code, r²SCAN single point with Bader charges (12 atoms, 648 k-points, spin-polarised): 44 s on 16 vCPUs (Intel Xeon)."]}}